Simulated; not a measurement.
{"formula": "Mn2CrGa", "space_group": "P4/mmm", "property": "optical response and colour of a metal", "method": {"name": "r²SCAN", "program": "dft", "known_error": "In our tests on 21 metals, its reflectance near 633 nm missed the measured one by 4 percentage points in the median, but by 19 to 28 in copper, TiN and AuAl₂, and in an earlier test by 38 in VN."}, "notes": ["The spectrum is that of independent particles, without local fields or spin–orbit coupling. The free electrons' damping isn't calculated, but taken as 0.1 eV. The transitions between bands are smeared by 0.1 eV, and their lifetimes, which would smooth peaks and dips, are left out.", "A reflectance is a flat surface's at normal incidence, and the colour is that of its mirror reflection in daylight. They and ε are means over polarisations. The film is free-standing and has that mean ε, and the sunlight is AM1.5G. The sphere is far smaller than the wavelength, and a value for a range is a mean over photon energy. The dip is the lowest clear local minimum from 390 to 750 nm, and its place is only rough.", "These are the figures of the magnetic order that is given, and can change much with that order. The plasma energy and colour can be far off if the moments are false.", "The lowest plasmon is taken as the first energy at which ε₁ rises through zero with an ε₂ under 2, or under 5 if that zero is sharp. The strongest peak of energy loss can lie far higher. Over 8 eV ε₁ often grazes zero, so the plasmon can be many eV wide, and another zero could have counted. Its energy hasn't been tested against measurement.", "The remaining notes are on the crystal's structure and ground state.", "r²SCAN puts the magnetic metals Cr, Fe and Co too low in energy beside many of their compounds, so one that has been made can seem unstable, most of all where that element is among its competing phases.", "r²SCAN can give a metal moments that are too large, or that the real one lacks, and can choose the wrong order.", "r²SCAN's large moments on Mn made several metals' volumes over 5% too large in our tests."], "values": {"unscreened_plasma_energy_of_free_electrons_eV": 4.73, "least_unscreened_plasma_energy_over_polarisations_eV": 4.1, "polarisation_of_plasmon_and_onset": "along c", "lowest_plasmon_eV": 14.91, "interband_onset_eV": null, "reflectance_percent": {"450 nm": 42, "550 nm": 45, "633 nm": 52, "650 nm": 52}, "permittivity_at_633_nm": {"ε1": -1.1, "ε2": 15}, "dip_in_reflectance": {"wavelength_nm": 460, "reflectance_percent": 42}, "interband_ε2": {"0.5 eV": 36, "0.75 eV": 44, "1 eV": 27, "1.25 eV": 24, "1.5 eV": 20, "2 eV": 15, "3 eV": 15, "5 eV": 8.7}, "plasmonic_quality_−ε1/ε2_at_633_nm": 0.07, "colour_CIELAB": {"L*": 74, "a*": 4, "b*": 4, "C*": 6}, "sunlight_absorbed_by_an_opaque_piece_percent": 44, "daylight_through_a_10_nm_film_percent": 33, "width_of_hyperbolic_range_eV": 0.0, "absorption_of_a_small_sphere_in_water_um2_per_um3": {"400 to 700 nm": 16, "700 to 1350 nm": 6.1}, "mean_interband_ε2_from_800_to_2500_nm": 31}, "structure": {"cell": {"a": 4.161, "c": 3.347}, "sites": [["Mn", "2e", 0, 0.5, 0.5], ["Cr", "1a", 0, 0, 0], ["Ga", "1c", 0.5, 0.5, 0]], "relaxed_in": "r²SCAN", "starting_structure": "a calculated one from the Alexandria database"}, "ground_state": {"method": "r²SCAN", "program": "dft", "energy_above_hull_meV_per_atom": 38, "magnetic_order": "ferrimagnetic"}, "notes_on_the_results": {"notes": ["The free electrons' plasma energy is 4.73 eV (4.1 across c and 5.8 along c). The plasmon is given for light polarised along c, where the crystal conducts best. That polarisation's ε₁ first rises through zero at 2.34 eV, but with an ε₂ of 9.4 that is too damped to count as a plasmon. The lowest zero that is sharp, or has little loss, is the plasmon at 14.91 eV.", "Up to 8 eV, the mean ε₂ of the transitions between bands has a local peak of 44 at 0.7 eV. For light polarised along c, the ε₂ of the transitions between bands is already over 1 at 0.3 eV, the lowest energy that is looked at, so no onset is given. A clear window, in which it stays under 1 just above the plasmon, is looked for only where the plasmon lies under 5 eV.", "At 633 nm, by axis, ε is 1.1 + 16i across c and −5.6 + 14i along c. Depending on the polarisation, it reflects 49% across c and 57% along c, a contrast of 8 points.", "The absorption of a small sphere of it in water has no strong, clear peak between 0.5 and 5 eV, but rises to 62 μm² per μm³ by 5 eV. The sphere's plasmon needs ε₁ near −3.5 and a small ε₂.", "From 1.76 eV to 2.34 eV, ε₁ is negative for one polarisation and positive for another, and that is the widest of several such stretches. But to count as hyperbolic it has to be larger in size than ε₂ in both, and no such range is 0.05 eV wide. Within that stretch it comes nearest at 2.25 eV, where ε is 2.6 + 14i across c and −1.7 + 9.5i along c.", "The remaining notes are on the crystal's structure and ground state.", "The crystal lies 38 meV per atom above another structure of this formula, one built by analogy with a form of Mn₂CrAl, in space group Fm-3m."]}, "run_times": {"this_property": ["r²SCAN single point with independent-particle optics (4 atoms, 3,388 k-points, 1,694-point k-mesh for the optics, 65 bands, k·p interpolation between the k-points, spin-polarised): 1.9 min on 4 vCPUs (Intel Xeon)."]}}